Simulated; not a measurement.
{"series": "GaSe-type AlTe on one layer, antiparallel, on a common lattice", "what_changes": "the lower layer", "about": "These values are gathered from the members' own records, and the series may have further members that aren't given here. A pair of members is compared in the methods that have both. The methods disagree on it if two put it in opposite orders, each by more than any stated margin, and it's otherwise too close to tell if one is within that margin. Signs are counted likewise. A percentage is null where the mean size is within the margin. Agreement between methods doesn't show that they're right.", "quantities": [{"quantity": "the barrier to sliding out of the lower hollow, in meV per cell"}, {"quantity": "the binding energy, in meV/Å²"}, {"quantity": "the spacing in the lower hollow, in Å", "methods_and_checks": ["Plane-wave PAW DFT in VASP, for free-standing layers with static nuclei, each in its method's own structure. Any values in HSE06 or the RPA are instead single points on the r²SCAN+rVV10 structures. Each layer's type of structure is assumed, and it may never have been made in that form. r²SCAN+rVV10's steps are 10% off measured ones in bilayers and 20% in thicker stacks, for BN and dichalcogenides. It puts MoS₂'s above those of WS₂, MoSe₂ and WSe₂, where the one study of all four puts it lowest. Barriers, binding energies and gaps weren't checked against measurements, and the one wall's width that was is 51% too large. "], "members": [{"member": "GaSe-type AlTe", "r²SCAN+rVV10": 3.628, "LDA": 3.388}, {"member": "InSe", "note": "Its HSE06 values are at 380 eV and 9×9 k-points, which is finer than in most cases.", "r²SCAN+rVV10": 3.391, "LDA": 3.038}], "agreement": {"margin": 0.005, "all methods": {"on_each_member's_sign": {"agree": 2, "disagree": 0}, "on_each_pair's_order": {"agree": 1, "disagree": 0}}, "LDA against r²SCAN+rVV10": {"on_each_member's_sign": {"agree": 2, "disagree": 0}, "on_each_pair's_order": {"agree": 1, "disagree": 0}, "mean_difference": -0.297, "mean_absolute_difference_as_percent_of_the_mean_size": 8.4, "mean_absolute_difference_in_changes_between_members_as_percent_of_their_mean_size": 47.7}}}, {"quantity": "the gap in the hollow that is lower in r²SCAN+rVV10, in eV", "methods_and_checks": ["Plane-wave PAW DFT in VASP, for free-standing layers with static nuclei, each in its method's own structure. Any values in HSE06 or the RPA are instead single points on the r²SCAN+rVV10 structures. Each layer's type of structure is assumed, and it may never have been made in that form. r²SCAN+rVV10's steps are 10% off measured ones in bilayers and 20% in thicker stacks, for BN and dichalcogenides. It puts MoS₂'s above those of WS₂, MoSe₂ and WSe₂, where the one study of all four puts it lowest. Barriers, binding energies and gaps weren't checked against measurements, and the one wall's width that was is 51% too large. "], "members": [{"member": "GaSe-type AlTe", "r²SCAN+rVV10": 1.608, "LDA": 1.204, "HSE06": 1.989}, {"member": "InSe", "note": "Its HSE06 values are at 380 eV and 9×9 k-points, which is finer than in most cases.", "r²SCAN+rVV10": 1.341, "LDA": 1.095, "HSE06": 1.667}], "agreement": {"margin": 0.02, "all methods": {"on_each_member's_sign": {"agree": 2, "disagree": 0}, "on_each_pair's_order": {"agree": 1, "disagree": 0}}, "LDA against r²SCAN+rVV10": {"on_each_member's_sign": {"agree": 2, "disagree": 0}, "on_each_pair's_order": {"agree": 1, "disagree": 0}, "mean_difference": -0.325, "mean_absolute_difference_as_percent_of_the_mean_size": 22.0, "mean_absolute_difference_in_changes_between_members_as_percent_of_their_mean_size": 59.2}, "HSE06 against r²SCAN+rVV10": {"on_each_member's_sign": {"agree": 2, "disagree": 0}, "on_each_pair's_order": {"agree": 1, "disagree": 0}, "mean_difference": 0.354, "mean_absolute_difference_as_percent_of_the_mean_size": 24.0, "mean_absolute_difference_in_changes_between_members_as_percent_of_their_mean_size": 20.6}}}]}